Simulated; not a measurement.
{"series": "Ag on W's site in different crystals", "what_changes": "the host, in order of its band gap", "about": "These values are gathered from the members' own records, and the series may have further members that aren't given here. A pair of members is compared in the methods that have both. The methods disagree on it if two put it in opposite orders, each by more than any stated margin, and it's otherwise too close to tell if one is within that margin. Signs are counted likewise. A percentage is null where the mean size is within the margin. Agreement between methods doesn't show that they're right.", "quantities": [{"quantity": "the donor level, at which it stops being positive, in eV below the conduction-band bottom", "methods_and_checks": ["Each member is one guest atom in a supercell at one k-point, corrected for the cell's size, and usually by a larger cell in r²SCAN, which in narrow gaps has four. With VASP its structures were searched for in PBEsol and relaxed in r²SCAN, with rVV10 where that is named. The hybrids HSE06 and DD-RSH-CAM, in our DFT code, start mainly from those and from each other's, and r²SCAN's levels are set against HSE06's band edges, so the three aren't independent. Spin–orbit coupling is left out. Where an element has several sites, members may be on different ones. A value that isn't settled is left out, and the members' own records have further doubts. On 104 measured levels r²SCAN was 14% of the gap off on average, which passed our mark. It missed on 3d metals on a site and in Ge. On 105 measured levels HSE06 was 13% of the gap off on average, which passed our mark. It missed on 3d metals on a site, on interstitials and in Ge. On 98 measured levels DD-RSH-CAM was 16% of the gap off on average, which passed our mark. It missed on 3d metals on a site, on interstitials, in Ge, on single acceptors, on interstitial hydrogen and on 3d metals. The tests of the method as it's run here weren't blind: the calculation, and our rules for which values count, were refined after results on those cases had been seen, though nothing was fitted to them. In earlier blind tests against measurement, all three passed our mark on hydrogen and missed it on single donors, and r²SCAN passed it on 3d metals and missed it on single acceptors. A level in the gap is never negative, so the tally of signs says nothing here."], "members": [{"member": "WSe2 (P6_3/mmc)", "r²SCAN+rVV10": 1.18, "HSE06": 1.21, "DD-RSH-CAM": 1.17}, {"member": "WS2 (P6_3/mmc)", "r²SCAN+rVV10": 1.36, "HSE06": 1.47, "DD-RSH-CAM": 1.47}], "agreement": {"margin": 0.05, "all methods": {"on_each_member's_sign": {"agree": 2, "disagree": 0}, "on_each_pair's_order": {"agree": 1, "disagree": 0}}, "HSE06 against r²SCAN+rVV10": {"on_each_member's_sign": {"agree": 2, "disagree": 0}, "on_each_pair's_order": {"agree": 1, "disagree": 0}, "mean_difference": 0.07, "mean_absolute_difference_as_percent_of_the_mean_size": 5.5, "mean_absolute_difference_in_changes_between_members_as_percent_of_their_mean_size": 44.4}, "DD-RSH-CAM against r²SCAN+rVV10": {"on_each_member's_sign": {"agree": 2, "disagree": 0}, "on_each_pair's_order": {"agree": 1, "disagree": 0}, "mean_difference": 0.05, "mean_absolute_difference_as_percent_of_the_mean_size": 4.7, "mean_absolute_difference_in_changes_between_members_as_percent_of_their_mean_size": 66.7}}}, {"quantity": "the acceptor level, at which it turns negative, in eV above the valence-band top", "methods_and_checks": ["Each member is one guest atom in a supercell at one k-point, corrected for the cell's size, and usually by a larger cell in r²SCAN, which in narrow gaps has four. With VASP its structures were searched for in PBEsol and relaxed in r²SCAN, with rVV10 where that is named. The hybrids HSE06 and DD-RSH-CAM, in our DFT code, start mainly from those and from each other's, and r²SCAN's levels are set against HSE06's band edges, so the three aren't independent. Spin–orbit coupling is left out. Where an element has several sites, members may be on different ones. A value that isn't settled is left out, and the members' own records have further doubts. On 104 measured levels r²SCAN was 14% of the gap off on average, which passed our mark. It missed on 3d metals on a site and in Ge. On 105 measured levels HSE06 was 13% of the gap off on average, which passed our mark. It missed on 3d metals on a site, on interstitials and in Ge. On 98 measured levels DD-RSH-CAM was 16% of the gap off on average, which passed our mark. It missed on 3d metals on a site, on interstitials, in Ge, on single acceptors, on interstitial hydrogen and on 3d metals. The tests of the method as it's run here weren't blind: the calculation, and our rules for which values count, were refined after results on those cases had been seen, though nothing was fitted to them. In earlier blind tests against measurement, all three passed our mark on hydrogen and missed it on single donors, and r²SCAN passed it on 3d metals and missed it on single acceptors. A level in the gap is never negative, so the tally of signs says nothing here."], "members": [{"member": "WSe2 (P6_3/mmc)", "r²SCAN+rVV10": 0.68, "HSE06": 0.58, "DD-RSH-CAM": 0.58}, {"member": "WS2 (P6_3/mmc)", "r²SCAN+rVV10": 0.53, "HSE06": 0.39, "DD-RSH-CAM": 0.44}], "agreement": {"margin": 0.05, "all methods": {"on_each_member's_sign": {"agree": 2, "disagree": 0}, "on_each_pair's_order": {"agree": 1, "disagree": 0}}, "HSE06 against r²SCAN+rVV10": {"on_each_member's_sign": {"agree": 2, "disagree": 0}, "on_each_pair's_order": {"agree": 1, "disagree": 0}, "mean_difference": -0.12, "mean_absolute_difference_as_percent_of_the_mean_size": 19.8, "mean_absolute_difference_in_changes_between_members_as_percent_of_their_mean_size": 26.7}, "DD-RSH-CAM against r²SCAN+rVV10": {"on_each_member's_sign": {"agree": 2, "disagree": 0}, "on_each_pair's_order": {"agree": 1, "disagree": 0}, "mean_difference": -0.095, "mean_absolute_difference_as_percent_of_the_mean_size": 15.7, "mean_absolute_difference_in_changes_between_members_as_percent_of_their_mean_size": 6.7}}}, {"quantity": "formation energy from the elements at 0 K, with the Fermi level in mid-gap, in eV", "methods_and_checks": ["The guest comes from its element at 0 K, and any atom that it replaces returns to its own, so no compound limits their chemical potentials. The Fermi level is in the middle of HSE06's gap, and each method has its own lowest charge there. The elements have r²SCAN's structures and magnetic orders in each method, but for weak moments and moves worth under 0.05 eV, and any change that r²SCAN found in a larger supercell is added in each. Unless it's noted otherwise, the r²SCAN and rev-vdW-DF2 values are VASP's, shifted by our DFT code's difference from it on single points in r²SCAN. The HSE06 value comes from the same code and supercells as its levels, with no dispersion forces. The rev-vdW-DF2 value comes from single points in VASP on r²SCAN's structures and spins, at each charge within 0.5 eV of the lowest in r²SCAN. HSE06's and rev-vdW-DF2's formation energies haven't been checked against measurements."], "members": [{"member": "WSe2 (P6_3/mmc)", "note": "HSE06's value rests on elemental W, and a hybrid is poorly suited to a metal with partly filled d bands.", "r²SCAN+rVV10": 5.3, "HSE06": 5.67, "rev-vdW-DF2": 5.04}, {"member": "WS2 (P6_3/mmc)", "note": "HSE06's value rests on elemental W, and a hybrid is poorly suited to a metal with partly filled d bands.", "r²SCAN+rVV10": 6.41, "HSE06": 6.79, "rev-vdW-DF2": 6.14}], "agreement": {"margin": 0.1, "all methods": {"on_each_member's_sign": {"agree": 2, "disagree": 0}, "on_each_pair's_order": {"agree": 1, "disagree": 0}}, "HSE06 against r²SCAN+rVV10": {"on_each_member's_sign": {"agree": 2, "disagree": 0}, "on_each_pair's_order": {"agree": 1, "disagree": 0}, "mean_difference": 0.375, "mean_absolute_difference_as_percent_of_the_mean_size": 6.4, "mean_absolute_difference_in_changes_between_members_as_percent_of_their_mean_size": 0.9}, "rev-vdW-DF2 against r²SCAN+rVV10": {"on_each_member's_sign": {"agree": 2, "disagree": 0}, "on_each_pair's_order": {"agree": 1, "disagree": 0}, "mean_difference": -0.265, "mean_absolute_difference_as_percent_of_the_mean_size": 4.5, "mean_absolute_difference_in_changes_between_members_as_percent_of_their_mean_size": 0.9}}}]}